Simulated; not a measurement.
{"formula": "Rh2PdSn4", "space_group": "C2/m", "property": "Mössbauer parameters", "of": {"nucleus": "119Sn"}, "method": {"name": "r²SCAN", "program": "dft", "known_error": "In our tests its isomer shifts missed 27 measured ones by 0.12 mm/s on average, and its splittings were typically a quarter off, and too large for tin(II)."}, "notes": ["The parameters are for atoms at rest. Velocities are for the γ ray of 23.87 keV. The splitting has the sign of eQVzz, for the excited level's tabulated quadrupole moment Q of −132 mb (Stone, IAEA, INDC(NDS)-0833, 2021). A site's number counts its element's sites in the structure's order.", "The isomer shift is against CaSnO₃ or SnO₂, from the density at the nucleus by a straight line that is fitted to the measured shifts of 27 sites. How well it ranks similar crystals hasn't been tested.", "Spin–orbit coupling is left out, which can move the gradients at and beside Sn. In our tests it moved some heavy elements' by next to nothing, and Bi's in Bi₂Se₃ by over half.", "Where the asymmetry is near 1, the signs and Vzz's axis say little."], "structure": {"cell": {"a": 13.41, "b": 3.622, "c": 6.559, "beta": 116.52}, "sites": [["Rh", "4i", 0.2482, 0, 0.2995], ["Pd", "2a", 0, 0, 0], ["Sn", "4i", 0.1013, 0, 0.4692], ["Sn", "4i", 0.354, 0, 0.0313]], "relaxed_in": "r²SCAN", "starting_structure": "a calculated one from the Alexandria database"}, "values": {"sites": {"Sn1": {"isomer_shift_mm_per_s": 2.04, "quadrupole_splitting_mm_per_s": 1.09, "Vzz_1e21_V_per_m2": -12.6, "asymmetry": 0.51, "Vzz_axis": "at 51° to its shortest bond (to Rh)"}, "Sn2": {"isomer_shift_mm_per_s": 1.95, "quadrupole_splitting_mm_per_s": 1.06, "Vzz_1e21_V_per_m2": -11.2, "asymmetry": 0.96, "Vzz_axis": "towards a neighbouring Rh"}}, "mean_isomer_shift_mm_per_s": 1.99}, "ground_state": {"method": "r²SCAN", "program": "dft", "energy_above_hull_meV_per_atom": 59, "magnetic_order": "none"}, "notes_on_the_results": {"notes": ["By Löwdin's projections, Sn1's valence shell holds 1.47 s and 2.49 p electrons, of which the p orbital along the axis of Vzz holds 0.91 electrons, and the two across it 0.79 each on average; Sn2's valence shell holds 1.45 s and 2.49 p electrons, of which the p orbital along the axis of Vzz holds 0.91 electrons, and the two across it 0.79 each on average. These counts move charge from anions to cations, so they compare only between sites with like neighbours, and to about 0.03 electron. In our tests an imbalance of under 0.2 electron followed the gradient poorly. In a few test crystals an s electron was worth about +3.6 mm/s of shift, and a p electron −0.4."]}, "run_times": {"this_property": ["r²SCAN single point with electric field gradients, 2 runs (7 atoms): 17 s (1,500 k-points) and 64 s (3,000 k-points) on 16 vCPUs.", "r²SCAN single point (7 atoms, 648 k-points): 12 s on 16 vCPUs (Intel Xeon).", "Together these used 25 vCPU-minutes."]}}